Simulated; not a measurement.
{"formula": "CaAl2Si2O7(OH)2·H2O", "space_group": "Cmcm", "property": "the elastic constants, and the bulk, shear and Young's moduli", "method": {"name": "small strains, starting from the crystal as relaxed in PBE+D3", "program": "our DFT code", "run_in": "PBE+D3", "as_run": ["Our DFT code strained the relaxed crystal, in PBE+D3."], "in_general": "The cell is strained slightly along each independent direction, its atoms are relaxed, and the elastic constants are read from the stresses, in the ground state's own method and magnetic order. The moduli are Hill's means for a dense polycrystal at 0 K. They say how a perfect crystal gives at first, and nothing of when it yields or breaks. Our DFT code, VASP or ABINIT gives the forces and stresses, and our own scripts fit the constants to them. Outside our DFT code they also relax the atoms, and they correct VASP's stress for its cutoff."}, "notes": ["Our DFT code strained the relaxed crystal, in PBE+D3."], "caution": "Some of these results are doubtful; see the notes after them.", "structure": {"cell": {"a": 5.843, "b": 8.846, "c": 13.172}, "sites": [["Ca", "4c", 0, 0.1642, 0.25], ["Al", "8d", 0.25, 0.25, 0], ["H", "8f", 0, 0.0335, 0.5645], ["H", "8f", 0, 0.1644, 0.6875], ["Si", "8f", 0, 0.4824, 0.6327], ["O", "4c", 0, 0.448, 0.25], ["O", "4c", 0, 0.8963, 0.25], ["O", "8f", 0, 0.1423, 0.5529], ["O", "8f", 0, 0.3602, 0.0645], ["O", "16h", 0.2308, 0.3818, 0.6159]], "relaxed_in": "PBE+D3", "starting_structure": "a measured one from the Crystallography Open Database"}, "values": {"bulk_modulus_in_GPa": null, "shear_modulus_in_GPa": null, "Young's_modulus_in_GPa": null}, "notes_on_the_results": {"notes": ["Stiffness: a strain of about 1% moves atoms by up to 0.27 Å, too far for the stresses to be taken as linear in it, so there are no reliable elastic constants. The crystal is very soft along that motion, or unstable. Atoms of the site O2 move furthest, one of them roughly along a, under the strain ε₃ = −1%, ε₆ = +1.5% (x along a and y in the plane of a and b).", "A linear fit to the stresses all the same gives, in GPa, C₁₁ = 225, C₁₂ = 59.5, C₁₃ = 62.8, C₂₂ = 220, C₂₃ = 74.1, C₃₃ = 277, C₄₄ = 57.7, C₅₅ = 60.2, C₆₆ = −46.2 (atoms relaxed under strains of about 1%, x along a and y in the plane of a and b). By those the crystal would be mechanically unstable. These numbers may be far off, and don't count as results."]}, "run_times": {"this_calculation": ["Our DFT code, PBE+D3 relaxation in a fixed cell for the elastic constants, 6 runs (38 atoms, 64 k-points): from 14 s (7 steps) to 60 s (8 steps) on 16 vCPUs, summing to 3.3 min."]}}